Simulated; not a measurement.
{"step": "Ru(cyclo[C(CH2)CHCHCHCH])* → Ru* + cyclo[C(CH2)CHCHCHCH]*", "face": "Ru(0001)", "about": "Part of a network of reactions for the thermal atomic layer deposition of Ru on itself. The slab was cut from the crystal at rev-vdW-DF2's lattice (a = 2.711, c = 4.276 Å), and is 6.4 Å thick, with its lowest 50% of atoms held. In rev-vdW-DF2's tests of this slab with Cl, CO and an adatom, a finer k-mesh than the energies' moved an energy of adsorption by up to 0.01 eV (0.5%), a wider cell (where the site was the same) by 0.01 eV (0.6%), and more held layers by 0.07 eV (3.3%), where the percentages are of those energies' mean size.", "method": "Plane-wave PAW DFT in our DFT code. rev-vdW-DF2 made the structures and vibrations, from starts that learned potentials proposed, and r²SCAN+rVV10, optB88-vdW and RPBE are single points on those structures. optB88-vdW is close kin to rev-vdW-DF2, so their agreement shows little, and RPBE has no dispersion, so it binds large fragments too weakly. A star marks what is adsorbed. Each fragment is alone in its cell on a clean face, where a film that grows is crowded and rough. Energies are electronic, with no zero-point energy unless they say so. The slab is Ru64, with its lowest 32 atoms held, in a cell of 1.02 nm² by 25 Å, with a dipole correction. Its k-mesh is 2×2 shifted for structures and 3×3 shifted for energies, which are extrapolated from a Gaussian smearing of 0.2 eV. Each energy had a search for lower electronic states. rev-vdW-DF2's also tested for a magnet, and the other methods have spin only where it found one. Wavenumbers are with the slab held still, so by the reduced mass the stretch of a bond to one of its atoms is too low, by up to about half where that atom is much the lighter. Reactants and products are each at their lowest found, and apart, from runs that aren't among those timed here. Atoms count as bonded within 1.22 times the sum of their covalent radii plus 0.1 Å, and hollows of different stacking aren't told apart.", "search": "The learned potential PET-MAD began 32 scans, and refined the lowest, which it also tried at 24 other places. Another learned potential climbed from 32 copies of the lowest tops. DFT tried 2 of the lowest paths, and a lower one may exist. Moves between sites and conformers are taken to be faster than the step. One calculator jumped between all these structures, which is the likely cause of any warning on its trajectory's energy.", "known_errors": ["Against 15 barriers of small molecules on Ru, Rh, Ir and NiAl, derived from measurements (three are those of functionals that match molecular beams, one of them RPBE), the mean absolute error was 0.41 eV (46% of the mean size) in rev-vdW-DF2, 0.50 (55%) in r²SCAN+rVV10, 0.35 (39%) in optB88-vdW and 0.16 (18%) in RPBE. On average rev-vdW-DF2 put the 7 from the gas 0.56 eV (77%) too low, the 5 splittings on the surface 0.29 eV (31%) too low and the 3 recombinations 0.28 eV (22%) too high. In rev-vdW-DF2, 29 differences between them of over 0.2 eV (0.87 on average) were 58% off, and 86% had the right sign. So rev-vdW-DF2 missed our pass mark (0.2 eV and 25%, with differences under 50% off and 85% right in sign). RPBE met it. Trends between faces are barely tested. No measured case had a halogen, a precursor or a large ligand, or was on Mo or a silicide.", "In all 26 whole reactions that were checked against tabulated enthalpies (of metal halides, carbonyls and RuO₄), all four methods put the way from the gaseous precursor to the film too far uphill, by a mean 1.6 to 1.9 eV a molecule (47% to 57% of the mean size). Their spread doesn't show this error, and how it's shared among the steps is unknown.", "A random 162 steps were searched again on PET-MAD alone, about three times as hard and from another seed. In rev-vdW-DF2 its top was over 0.1 eV lower (about 14% of a typical barrier) in 24, and that much higher in 11. Only 10 of the lower ones were converged saddles that lead to the products, and those were at most 0.5 eV lower.", "As a test of the program alone, VASP made r²SCAN+rVV10 single points on the same structures for 1099 steps of smaller fragments without spin. Its barriers differed from our DFT code's by a mean 0.004 eV (0.6% of their mean size), and by at most 0.03."], "outcome": "The top is a saddle that was converged on DFT's forces, with a negative curvature along its mode. DFT relaxations from its two sides gave the structures before and after it. Those could stop at 0.05 eV/Å, so either may be a shelf and no true minimum. It's the highest point of a path of several stages, not all of which DFT followed.", "top_above_the_reactants_eV": {"rev-vdW-DF2": 0.46, "r²SCAN+rVV10": 0.58, "optB88-vdW": 0.46, "RPBE": 0.91, "range": "0.45 eV, 75% of their mean size (0.12 eV without RPBE)"}, "reaction_energy_eV": {"rev-vdW-DF2": -0.51, "r²SCAN+rVV10": -0.44, "optB88-vdW": -0.52, "RPBE": -0.16, "range": "0.36 eV, 88% of their mean size (0.08 eV without RPBE)", "signs": "agree"}, "rates": {"about": "By transition-state theory, at kT/h over the highest in free energy of the top and the two sides, with no tunnelling, diffusion or count of equivalent paths. Where two fragments meet, a constant is per site, and is to be multiplied by both coverages. The adsorbate's atoms vibrate harmonically on a rigid slab, with imaginary modes and those under 50 cm⁻¹ raised to that, which understates the entropy of what is loosely bound.", "°C": [200, 300, 400], "forward": {"rev-vdW-DF2_zero_point_change_to_the_top_eV": -0.08, "rev-vdW-DF2_prefactor_over_the_top_at_300_°C_per_s": "3.5e+12", "log10_rate_constant_per_s": {"rev-vdW-DF2": [8.4, 9.2, 9.7], "r²SCAN+rVV10": [7.1, 8.1, 8.8], "optB88-vdW": [8.4, 9.2, 9.7], "RPBE": [3.7, 5.3, 6.4], "range": [4.7, 3.9, 3.3], "range_without_RPBE": [1.3, 1.1, 0.9]}}, "backward": {"rev-vdW-DF2_zero_point_change_to_the_top_eV": -0.08, "rev-vdW-DF2_prefactor_over_the_top_at_300_°C_per_s": "6.6e+12", "log10_rate_constant_per_s": {"rev-vdW-DF2": [3.3, 5.0, 6.2], "r²SCAN+rVV10": [2.7, 4.5, 5.8], "optB88-vdW": [3.1, 4.9, 6.1], "RPBE": [2.2, 4.1, 5.5], "range": [1.1, 0.9, 0.7], "range_without_RPBE": [0.6, 0.5, 0.4]}}}, "in_rev-vdW-DF2": {"apart": {"Ru(cyclo[C(CH2)CHCHCHCH])*": "Ru to 3 Ru; C to 3 Ru", "Ru*": "Ru to 3 Ru", "cyclo[C(CH2)CHCHCHCH]*": "C to 1 Ru (×5)"}, "along_the_path": {"before": {"eV_against_the_top_on_the_structures_mesh": -0.28, "parting_Ru1–C8_Å": 2.06, "bonded": "Ru to 3 Ru; C to 1 Ru (×5)"}, "top": {"eV_against_the_top_on_the_structures_mesh": 0.0, "parting_Ru1–C8_Å": 2.29, "bonded": "Ru to 3 Ru; C to 1 Ru (×5)"}, "after": {"eV_against_the_top_on_the_structures_mesh": -0.61, "parting_Ru1–C8_Å": 3.39, "bonded": "Ru to 3 Ru; C to 1 Ru (×5)"}}, "at_the_top": {"bonds_to_the_slab_Å": {"Ru1–Ru(s)": [2.33, 2.36, 2.54], "C2–Ru(s)": [2.19], "C5–Ru(s)": [2.29], "C6–Ru(s)": [2.28], "C10–Ru(s)": [2.24], "C12–Ru(s)": [2.27]}, "own_bonds_Å": {"C2–C5": 1.47, "C5–C6": 1.45, "Ru1–C8": 2.29, "C6–C8": 1.48, "C8–C10": 1.46, "C5–C12": 1.47, "C10–C12": 1.47}, "bader_charge_e": -0.56, "bader_charges_e": {"Ru1": 0.02, "C2": -0.15, "C5": -0.09, "C6": -0.12, "C8": -0.15, "C10": -0.13, "C12": -0.16}, "work_function_eV": {"clean": 5.3, "with_it": 4.26}, "d_band_centre_of_the_bonded_atoms_when_clean_eV": -1.46, "largest_move_of_a_slab_atom_Å": 0.18, "wavenumbers_cm-1": "52i 59 103 116 155 192 230 295 317 337 420 488 547 592 629 666 694 751 806 857 871 908 939 943 987 1005 1130 1182 1233 1264 1293 1356 1400 2734 2949 2993 3016 3079 3088", "structure_Å": "Ru1 0.00 0.00 1.73; C2 -2.15 5.52 2.16; H3 -1.28 6.04 2.59; H4 -3.08 5.84 2.65; C5 -1.98 4.06 2.12; C6 -0.75 3.30 2.25; H7 0.17 3.75 2.61; C8 -1.08 1.88 2.48; H9 -0.64 1.38 3.39; C10 -2.52 1.75 2.27; H11 -3.10 0.96 2.74; C12 -3.09 3.09 2.06; H13 -4.08 3.32 2.48; Ru(s) 1.68 -0.97 0.08; Ru(s) 0.26 1.58 -0.01; Ru(s) -1.26 -1.03 0.06; Ru(s) -2.47 6.14 0.09; Ru(s) -1.08 3.76 0.03; Ru(s) -2.53 1.42 0.05; Ru(s) -3.85 3.76 0.02"}}, "run_times": ["a search for a fragment's poses with the learned potential PET-MAD (77 atoms): 802 s on 16 vCPUs (AMD EPYC).", "a search for a step's saddles with the learned potential PET-MAD (77 atoms): 1,656 s on 16 vCPUs (AMD EPYC).", "rev-vdW-DF2 search for a saddle and its ends in our DFT code, with the learned potential PET-MAD choosing the steps (77 atoms): 2,695 s on 16 vCPUs (Intel Xeon).", "rev-vdW-DF2 relaxation of a slab in our DFT code (64 atoms): 29 s on 16 vCPUs (AMD EPYC).", "rev-vdW-DF2 single point on a slab in our DFT code, with a search for lower electronic states, 3 runs (64 to 77 atoms): 18 to 2,411 s each on 16 vCPUs (AMD EPYC, Intel Xeon).", "r²SCAN+rVV10 single point on a slab in our DFT code, with a search for lower electronic states, 2 runs (64 to 77 atoms): 115 to 134 s each on 16 vCPUs (AMD EPYC).", "optB88-vdW single point on a slab in our DFT code, with a search for lower electronic states, 2 runs (64 to 77 atoms): 35 to 55 s each on 16 vCPUs (AMD EPYC).", "RPBE single point on a slab in our DFT code, with a search for lower electronic states, 2 runs (64 to 77 atoms): 31 to 45 s each on 16 vCPUs (AMD EPYC).", "searches for saddles and their ends with a learned potential, and not DFT (77 atoms): 12 s on one shared H100.", "rev-vdW-DF2 force constants of an adsorbate by finite differences in our DFT code, 3 runs (77 atoms): 488 to 1,262 s each on 16 vCPUs (AMD EPYC, Intel Xeon)."]}